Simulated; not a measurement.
{"formula": "W10GeSi5", "space_group": "I422", "property": "relaxed structure and formation energy", "method": {"name": "r²SCAN", "program": "our DFT code", "known_error": "On alloys and other crystals with few anions or none in our tests, it missed measured formation enthalpies by 0.05 eV per atom and volumes by 1.5% on average. Its competing phases and elements may have used any of our builds. Put on one zero, their energies agreed within 0.13 meV per atom in nine of ten, but about one magnetic run in fifty ended in another state."}, "notes": ["A learned potential took the relaxation's first steps, and DFT finished it. No distortion of lower symmetry was looked for, except any that an order of spins or orbitals brings, so the crystal may be unstable against one.", "The values with spin–orbit coupling rest on a further run, with no atom moved. All the others leave it out. In our tests on six compounds, our DFT code and VASP differed by 0.01 eV per atom on average in the coupling's effect on the formation energy.", "The hull is built from a list of measured and predicted phases of these elements, in the same method. Most of those were relaxed by a learned potential and then loosely by DFT, which in a few left the potential's cell as it was.", "In our tests the cohesive energies of 22 transition metals missed by 0.4 eV per atom on average, and a compound carries its elements' errors in proportion.", "The states at the Fermi level are averaged over about 0.1 eV.", "A label such as W1 counts that element's sites, in the structure's order.", "The formation energy is relative to bcc W, diamond Ge and diamond Si.", "Our list of phases has no other structure of this formula, so none was compared.", "The relaxed crystal is itself among the listed phases, one from the Materials Project."], "structure": {"cell": {"a": 9.657, "c": 4.953}, "sites": [["W", "4c", 0, 0.5, 0], ["W", "16k", 0.0761, 0.2267, 0.7476], ["Ge", "2a", 0, 0, 0], ["Si", "2b", 0, 0, 0.5], ["Si", "8j", 0.3321, 0.8321, 0.25]], "relaxed_in": "r²SCAN", "before_relaxation": {"source": "a calculated one from the Alexandria database", "space_group": "I422", "cell": {"a": 9.714, "c": 5.004}, "sites": [["W", "4c", 0, 0.5, 0], ["W", "16k", 0.0758, 0.227, 0.7474], ["Ge", "2a", 0, 0, 0], ["Si", "2b", 0, 0, 0.5], ["Si", "8j", 0.3319, 0.8319, 0.25]]}}, "values": {"formation_energy_eV_per_atom": -0.08, "energy_above_hull_meV_per_atom": 68, "cohesive_energy_eV_per_atom": 6.76, "band_gap_eV": 0.0, "states_at_fermi_level_per_eV_per_atom": 0.46, "unenhanced_sommerfeld_coefficient_mJ_per_K2_per_mol_of_atoms": 1.08, "density_g_per_cm3": 14.75, "volume_Å3_per_atom": 14.44, "magnetic_order": "none", "formation_energy_with_spin_orbit_eV_per_atom": -0.056, "band_gap_with_spin_orbit_eV": 0.0, "states_at_fermi_level_with_spin_orbit_per_eV_per_atom": 0.48, "dimensions_of_bonding": 3, "is_polar": false, "nearest_neighbours_Å": {"Ge–Si": 2.48, "W–W": 2.48, "W–Si": 2.54}, "neighbours": {"W1": "10 W (2 at 2.48, 4 at 3.00 and 4 at 3.01 Å) and 4 Si at 2.61 Å", "W2": "5 Si at 2.54 to 2.83 Å, 1 Ge at 2.63 Å and 9 W at 2.69 to 3.27 Å", "Ge": "2 Si at 2.48 Å and 8 W at 2.63 Å", "Si1": "2 Ge at 2.48 Å and 8 W at 2.61 Å", "Si2": "10 W at 2.54 to 2.83 Å"}, "shortest_distances_of_other_pairs_Å": {"Si–Si": 3.34}, "lowest_mixture_of_other_formulas": [{"formula": "W2Si", "space_group": "Fddd", "share_of_atoms": 0.938, "formation_energy_eV_per_atom": -0.158, "structure_is_from": "OQMD"}, {"formula": "Ge", "share_of_atoms": 0.062}], "energy_above_that_mixture_meV_per_atom": 68}, "notes_on_the_results": {"notes": ["No lower state came from starting with parallel spins."]}, "run_times": {"relaxation_and_ground_state": ["The learned potential PET-MAD, first guess at the structure, which DFT may not use (16 atoms): 17 s on 4 vCPUs (Intel Xeon).", "Our DFT code, r²SCAN single point, 5 runs (16 atoms): from 27 s (160 k-points, light settings) to 53 s (375 k-points) on 4 vCPUs (Intel Xeon), summing to 3.5 min.", "Our DFT code, r²SCAN relaxation (16 atoms, 160 k-points, 4 steps): 6 s on 16 vCPUs (AMD EPYC).", "Our DFT code, r²SCAN single point with band energies (16 atoms, 180 k-points, bands at 129 k-points): 38 s on 16 vCPUs (Intel Xeon).", "Our DFT code, r²SCAN single point with density of states (16 atoms, 81 k-points, 648-point k-mesh for the density of states): 16 s on 16 vCPUs (Intel Xeon).", "Our DFT code, r²SCAN+SOC single point with density of states (16 atoms, 81 k-points, 648-point k-mesh for the density of states): 52 s on 16 vCPUs (Intel Xeon).", "Together these used 45 vCPU-minutes."]}}